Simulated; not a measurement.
{"formula": "TiAg9", "space_group": "C2/m", "property": "relaxed structure and formation energy", "method": {"name": "r²SCAN", "program": "dft", "known_error": "On alloys and other crystals with few anions or none in our tests, it missed measured formation enthalpies by 0.05 eV per atom and volumes by 1.5% on average. Its competing phases and elements may have used any of our builds. Put on one zero, their energies agreed within 0.13 meV per atom in nine of ten, but about one magnetic run in fifty ended in another state."}, "notes": ["A learned potential took the relaxation's first steps, and DFT finished it. No distortion of lower symmetry was looked for, except any that an order of spins or orbitals brings, so the crystal may be unstable against one.", "The hull is built from a list of measured and predicted phases of these elements, in the same method. Most of those were relaxed by a learned potential and then loosely by DFT, which in a few left the potential's cell as it was.", "In our tests the cohesive energies of 22 transition metals missed by 0.4 eV per atom on average, and a compound carries its elements' errors in proportion.", "The states at the Fermi level are averaged over about 0.1 eV.", "A label such as Ag1 counts that element's sites, in the structure's order.", "The formation energy is relative to ω-Ti (lower in r²SCAN than its usual form) and fcc Ag.", "Our list of phases has no other structure of this formula, so none was compared.", "r²SCAN can give a metal moments that are too large, or that the real one lacks, and can choose the wrong order."], "caution": "Some of these results are doubtful; see the notes after them.", "structure": {"cell": {"a": 9.136, "b": 4.058, "c": 9.286, "beta": 90.67}, "sites": [["Ti", "2a", 0, 0, 0], ["Ag", "2d", 0, 0.5, 0.5], ["Ag", "4i", 0.1007, 0, 0.2996], ["Ag", "4i", 0.2001, 0, 0.6006], ["Ag", "4i", 0.2995, 0, 0.9028], ["Ag", "4i", 0.4031, 0, 0.1991]], "relaxed_in": "r²SCAN", "before_relaxation": {"source": "a guess, made by putting other elements into a structure that a learned potential had relaxed, and scaling its cell", "space_group": "C2/m", "cell": {"a": 9.189, "b": 4.047, "c": 9.319, "beta": 91.34}, "sites": [["Ti", "2a", 0, 0, 0], ["Ag", "2d", 0, 0.5, 0.5], ["Ag", "4i", 0.0991, 0, 0.3032], ["Ag", "4i", 0.2013, 0, 0.6], ["Ag", "4i", 0.2988, 0, 0.898], ["Ag", "4i", 0.4012, 0, 0.2031]]}}, "values": {"formation_energy_eV_per_atom": 0.045, "energy_above_hull_meV_per_atom": 56, "cohesive_energy_eV_per_atom": 3.01, "band_gap_eV": 0.0, "states_at_fermi_level_per_eV_per_atom": 0.4, "unenhanced_sommerfeld_coefficient_mJ_per_K2_per_mol_of_atoms": 0.93, "density_g_per_cm3": 9.83, "volume_Å3_per_atom": 17.21, "magnetic_order": "antiferromagnetic", "kind_of_order_is_decided_in_this_method": true, "net_moment_μB_per_formula_unit": 0.0, "dimensions_of_bonding": 3, "is_polar": false, "nearest_neighbours_Å": {"Ag–Ag": 2.86, "Ti–Ag": 2.87}, "neighbours": {"Ti": "12 Ag (4 at 2.87, 6 at 2.89 and 2 at 2.92 Å) [cuboctahedron]", "Ag1": "12 Ag (4 at 2.88, 6 at 2.91 and 2 at 2.92 Å) [cuboctahedron]", "Ag2": "11 Ag at 2.86 to 2.93 Å and 1 Ti at 2.92 Å [cuboctahedron]", "Ag3": "12 Ag at 2.87 to 2.94 Å [cuboctahedron]", "Ag4": "9 Ag at 2.87 to 2.94 Å and 3 Ti (2 at 2.87 and 1 at 2.89 Å) [cuboctahedron]", "Ag5": "10 Ag at 2.86 to 2.93 Å and 2 Ti at 2.89 Å [cuboctahedron]"}, "lowest_mixture_of_other_formulas": [{"formula": "Ag", "share_of_atoms": 0.8}, {"formula": "TiAg", "space_group": "P4/nmm", "share_of_atoms": 0.2, "formation_energy_eV_per_atom": -0.054, "structure_is_from": "the Materials Project"}], "energy_above_that_mixture_meV_per_atom": 56}, "notes_on_the_results": {"notes": ["A non-collinear magnetic order, of which none was calculated, is likely to be lower."]}, "run_times": {"relaxation_and_ground_state": ["The learned potential PET-MAD, first guess at the structure, which DFT may not use (10 atoms): 17 s on 4 vCPUs (Intel Xeon).", "r²SCAN single point, 2 runs (10 atoms): 17 s (180 k-points, light settings) and 26 s (48 k-points, spin-polarised) on 4 vCPUs (Intel Xeon).", "r²SCAN single point, 10 runs (spin-polarised): from 9 s (10 atoms, 180 k-points, light settings) to 2.0 min (20 atoms, 288 k-points) on 16 vCPUs, summing to 4.6 min.", "r²SCAN relaxation, 4 runs (spin-polarised): from 21 s (10 atoms, 240 k-points, 5 steps) to 2.2 min (20 atoms, 288 k-points, 4 steps) on 16 vCPUs, summing to 4.8 min.", "r²SCAN single point with band energies (20 atoms, 288 k-points, bands at 357 k-points, spin-polarised): 3.1 min on 16 vCPUs (AMD EPYC).", "Together these used 3.4 vCPU-hours."]}}